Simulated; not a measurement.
{"formula": "YAl7N8", "space_group": "Cm", "property": "point defect", "of": {"defect": "Y vacancy"}, "method": {"name": "r²SCAN supercell at one k-point, searched from several starting structures in PBEsol, corrected for its size, and set against HSE06's band edges", "program": "VASP 6.6.1, with our DFT code for the band edges and the permittivity, and pydefect 0.10.1 for the correction", "known_error": "This sort of defect wasn't checked systematically, but donors' levels deeper than 0.1 eV were 0.4 eV from measured ones on average, and anion vacancies' 0.6 eV, and localised holes were up to 0.8 eV too deep; formation energies were 0.5 eV off for Schottky and Frenkel pairs, nearly all in halides, and a like calculation of neutral oxygen vacancies was 0.8 eV off."}, "notes": ["Charges from +3 to −3 were calculated, in a supercell of 64 atoms whose images lie 9.8 Å apart. There, at one mean-value k-point, away from Γ, VASP relaxed 45 defect structures with PBEsol, and then, with r²SCAN, the best at each charge that the defect held. A relaxation stops, often at its first step in the second functional, once it is predicted to gain under 4 meV more in the first or 8 meV in the second, and that gain is counted. One that runs out of steps may have up to 50 meV left. The size correction (after Kumagai and Oba) uses a static permittivity of 8.8 to 10.2 by axis.", "At a charge of −1 or above, the vacancy's holes can bond the anions around it in many ways. So further starting structures brought those anions together, or moved one towards the empty site. The most promising new structures, if any, were also relaxed in r²SCAN, and count where it finds them clearly lower. A still lower one isn't ruled out.", "The remaining notes are on the crystal's structure and ground state.", "The gap in r²SCAN is typically 20 to 30% too narrow, by our tests."], "caution": "Some of these results are doubtful; see the notes after them.", "values": {"host_band_gap_eV": 4.53, "stable_charges": null, "transition_levels": [{"charges": "+3/+1", "above_valence_band_eV": null, "below_conduction_band_eV": null}, {"charges": "+1/0", "above_valence_band_eV": null, "below_conduction_band_eV": null}, {"charges": "0/-1", "above_valence_band_eV": 2.15, "below_conduction_band_eV": 2.37}, {"charges": "-1/-2", "above_valence_band_eV": null, "below_conduction_band_eV": null}, {"charges": "-2/-3", "above_valence_band_eV": 3.09, "below_conduction_band_eV": 1.44, "kind": "hole localised at the defect"}], "formation_energy_with_fermi_level_at_valence_band_top_eV": {"+3": 1.67, "+2": 3.5, "+1": null, "0": 4.61, "-1": 6.76, "-2": 9.33, "-3": 12.42}, "formation_energy_with_fermi_level_in_mid_gap_eV": 4.5, "growth_for_these_energies": {"favours_the_defect": "most", "chemical_potentials_from_elements_at_0_K_eV": {"Y": -2.89}, "in_equilibrium_with": ["the phases into which the crystal would decompose, in its place", "N₂ gas at 1000 K and 1 bar", "solid YN from the Materials Project"]}, "opposite_growth": {"chemical_potentials_from_elements_at_0_K_eV": {"Y": -1.02}, "in_equilibrium_with": ["the phases into which the crystal would decompose, in its place", "solid AlN from the Materials Project", "solid YN from the Materials Project", "solid YAl₂ from the Materials Project"], "adds_to_formation_energy_eV": 1.87}, "unpaired_electrons": {"+3": 0, "+1": 0, "0": 3, "-1": 2, "-2": 1, "-3": 0}}, "structure": {"cell": {"a": 10.182, "b": 6.377, "c": 7.505, "beta": 132.21}, "sites": [["Y", "2a", 0, 0, 0], ["Al", "2a", 0.0957, 0, 0.6747], ["Al", "2a", 0.5066, 0, 0.017], ["Al", "2a", 0.5782, 0, 0.6701], ["Al", "4b", 0.2526, 0.2555, 0.5069], ["Al", "4b", 0.3453, 0.2474, 0.1841], ["N", "2a", 0.219, 0, 0.0078], ["N", "2a", 0.285, 0, 0.6752], ["N", "2a", 0.7011, 0, 0.0124], ["N", "2a", 0.7467, 0, 0.6391], ["N", "4b", 0.0348, 0.2706, 0.1953], ["N", "4b", 0.4445, 0.2547, 0.5126]], "relaxed_in": "r²SCAN", "starting_structure": "an ordered model of a disordered alloy, made by putting other elements into a structure from the Materials Project or the Crystallography Open Database and relaxing it with the learned potential PET-OMat"}, "ground_state": {"method": "r²SCAN", "program": "our DFT code", "energy_above_hull_meV_per_atom": 152, "magnetic_order": "none"}, "notes_on_the_results": {"notes": ["Aligned by the mean electrostatic potential, HSE06's valence-band top lies 0.70 eV below r²SCAN's, and its conduction-band bottom 0.02 eV above r²SCAN's, whose gap is 3.80 eV with the supercell's settings. Unless it is said below, a deep level stays put while those edges move, so its depth changes by that edge's shift.", "The level (−1/−2) isn't settled, since if the localised hole comes out too deep, it comes out too near the valence band. The crossing (−1/−3) doesn't depend on that, and lies 2.83 eV above the valence-band top. At the level (−2/−3) the hole is localised on a single N (one with 3 Al neighbours). Its energy is taken from the orbital that it empties, in the distorted cell with that orbital filled, since r²SCAN would spread it out, and moves with the valence-band top from r²SCAN to HSE06.", "At a charge of −3, its 4 nearest N (at first 2.13 to 2.19 Å away) move about 0.05 Å inwards. At a charge of −1, with two unpaired electrons and 78% of the atoms' spin on three N, its 4 nearest N (at first 2.13 to 2.19 Å away) move about 0.1 Å inwards. At a charge of 0, with three unpaired electrons and 80% of the atoms' spin on four N, its 4 nearest N (at first 2.13 to 2.19 Å away) move about 0.1 Å inwards. At a charge of +3, one N atom nearby moves 2.3 Å, into the empty site, and then has 2 N at 1.29 to 1.41 Å. At a charge of −2 the defect has the localised hole. 69% of its orbital is on one N. The N's 3 bonds to Al, of 1.81 Å, lengthen by 0.07 Å.", "These energies put the crystal 152 meV per atom above its competing phases of other formulas, so it is taken as level with them, which narrows the chemical potentials' range or fixes them.", "At a charge of 0 the defect can capture an electron from the conduction-band bottom, which frees 2.37 eV. Its luminescence isn't settled, since the run at a charge of −1 with the atoms held didn't finish.", "The closed shell at a charge of +1 came out unstable beside a stable open one, from whose structure it wasn't started. So a lower form or spin of it may have been missed, and its energy and levels aren't settled. With the Fermi level at the conduction-band bottom, Al on Y's site and a distant vacancy of Al together cost 2.7 eV less, so there this vacancy may turn into such a pair. By this method a hole also traps itself in the perfect crystal, by 0.49 eV, so no more than the rest of its depth binds it to the defect.", "These numbers aren't settled, and are only for information. The charges that came out stable are +3, 0, −1, −2 and −3. With the Fermi level at the valence-band top, the formation energy came out at 4.85 eV at a charge of +1. Counted from the valence-band top, the runs put the level (+3/0) at 0.98 eV and the level (−1/−2) at 2.57 eV.", "N₂ is taken as no richer than at 1000 K and 1 bar, and all else is at 0 K. With the Fermi level less than 0.39 eV below the conduction-band bottom its energy is below zero, so it would form until it had pushed the Fermi level back. No growth is in equilibrium with so unstable a crystal. Its own atoms' chemical potentials are on average 0.15 eV higher than those that are used, and one element's may be many times that, which would shift the formation energies, but not the levels.", "The size correction reaches 3.1 eV, so the energy at a charge of −3 is less sure. The charge −2 is stable by only 0.26 eV, which is within this method's error, so it may not be stable at all. Its structure at a charge of +1 isn't described here, and may differ by bonds that are broken or made. Each charge's spin was chosen at a k-point that splits degenerate levels, and in PBEsol unless another came close there, so a higher one may be the true one. Only the nearest neighbours are listed, so longer bonds may be left out. HSE06 often makes so wide a gap too narrow, by a few tenths of an eV or, in the widest, by over 2 eV, so levels may lie further from one edge or both than is given, and one just inside the true gap may be missed. The edges' error also passes into the formation energies of charged states, and of those with a shallow or localised carrier."]}, "run_times": {"this_property": ["Our DFT code, r²SCAN single point (16 atoms, 45 k-points): 6 s on 4 vCPUs (AMD EPYC).", "Our DFT code, HSE06 single point with band energies (16 atoms, 3×3×3 k-mesh, bands at 1 k-point): 25 s on 16 vCPUs (AMD EPYC).", "Our DFT code, r²SCAN single point with band energies (16 atoms, 108 k-points, bands at 4 k-points): 12 s on 4 vCPUs (AMD EPYC).", "Our DFT code, r²SCAN DFPT Γ-point phonons, permittivity and Born charges with their ground state (16 atoms, 45 k-points, further k-points of its own for the field's response): 26 s on 16 vCPUs (AMD EPYC).", "pydefect, finite-size charge corrections, 57 runs: 2 to 3 s each on 4 vCPUs, summing to 2.1 min.", "Its runs, timed or not, include those on the perfect crystal, and any on an element, but not those behind its hull of competing phases."]}}